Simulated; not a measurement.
{"material": "amorphous Zn₅₃Sn₃₉Ga₈ oxide", "nominal_atomic_percent": {"Ga": 3.29, "O": 58.85, "Sn": 16.05, "Zn": 21.81}, "how_its_cells_were_made": "The learned potential PET-MAD-S 1.6 cooled 6 melts of about 101 atoms (starting temperature 3300 to 3600 K) at 72 to 80 K/ps, with its pressure corrected to DFT's, to 45% of their starting temperature, and then to 300 K in a few ps. VASP, in r²SCAN+rVV10 without spin, then relaxed each glass's atoms and volume at 0 K. Springs kept the hot anions from pairing. So fast a quench leaves more disorder than a real glass has, and the composition may really crystallise or unmix.", "cell": "Number 3 of 6. One cell's values scatter about the glass's.", "atoms_in_the_cell": {"Ga": 4, "O": 60, "Sn": 16, "Zn": 22}, "structure": {"method": "A learned potential's quench, last relaxed in r²SCAN+rVV10 by our DFT code.", "cubic_cell_side_angstrom": 10.713, "positions_angstrom": {"Ga": [[10.33, 7.0, 8.86], [3.85, 4.11, 8.69], [6.85, 10.26, 6.4], [2.99, 6.56, 3.1]], "O": [[1.47, 7.0, 2.05], [5.43, 3.32, 7.9], [9.09, 5.35, 1.86], [3.55, 8.99, 8.04], [9.28, 8.43, 2.04], [2.22, 5.54, 4.45], [2.54, 2.58, 10.0], [3.81, 8.22, 3.11], [7.25, 6.8, 7.17], [10.53, 10.63, 3.63], [4.58, 5.71, 7.72], [8.19, 4.23, 7.11], [3.95, 5.27, 2.15], [0.29, 0.14, 9.41], [6.56, 5.23, 1.87], [4.13, 0.93, 4.93], [2.53, 6.79, 6.64], [7.23, 10.2, 3.34], [4.65, 3.71, 5.0], [2.33, 5.24, 9.12], [1.62, 4.67, 0.81], [2.92, 10.39, 10.2], [5.16, 0.27, 7.41], [0.79, 9.98, 1.12], [7.59, 9.66, 7.99], [4.92, 6.23, 4.49], [1.43, 2.41, 4.95], [9.14, 2.39, 4.71], [6.84, 6.11, 9.87], [6.01, 9.14, 10.09], [10.12, 5.42, 9.85], [2.27, 1.78, 1.96], [6.22, 7.85, 1.89], [8.59, 9.88, 5.71], [0.18, 3.3, 7.91], [0.03, 2.47, 0.14], [5.5, 9.15, 5.55], [10.42, 1.02, 6.7], [2.41, 0.51, 7.4], [7.02, 1.41, 5.97], [3.88, 7.34, 0.03], [0.4, 9.13, 7.18], [4.76, 2.77, 2.21], [8.34, 0.13, 0.52], [2.93, 3.6, 7.05], [0.03, 3.52, 2.83], [9.19, 8.22, 9.59], [2.14, 9.3, 5.25], [5.8, 1.21, 10.11], [8.35, 1.59, 8.51], [10.2, 6.62, 7.02], [10.61, 8.02, 4.32], [7.73, 7.49, 4.25], [9.91, 5.22, 4.7], [7.24, 2.74, 2.82], [7.34, 4.8, 4.5], [1.31, 7.74, 9.38], [4.59, 4.32, 10.46], [4.84, 10.56, 1.71], [7.66, 3.22, 10.63]], "Sn": [[5.64, 4.37, 3.42], [1.67, 9.64, 8.67], [5.37, 6.1, 0.56], [0.94, 7.61, 5.91], [3.74, 10.11, 6.13], [3.24, 3.5, 1.1], [3.68, 5.25, 5.91], [8.83, 3.94, 3.41], [8.84, 2.37, 6.71], [1.47, 2.2, 6.9], [0.83, 3.98, 9.69], [1.42, 0.96, 0.25], [4.71, 10.42, 9.3], [8.48, 5.93, 5.91], [8.94, 9.23, 3.88], [5.73, 8.01, 3.91]], "Zn": [[6.49, 5.16, 7.95], [5.15, 2.21, 6.21], [8.35, 5.02, 0.01], [0.85, 4.19, 4.54], [6.72, 2.62, 9.03], [0.53, 10.5, 5.41], [9.75, 9.42, 0.35], [9.46, 10.1, 7.61], [4.1, 8.9, 1.24], [8.02, 6.92, 2.25], [7.56, 1.26, 4.06], [6.7, 9.96, 1.43], [2.05, 6.59, 0.14], [0.55, 1.69, 3.29], [0.28, 5.41, 2.01], [4.04, 1.0, 3.02], [9.04, 1.83, 10.43], [6.34, 2.33, 1.06], [7.33, 7.87, 8.9], [0.69, 8.76, 2.58], [3.28, 7.02, 8.47], [7.44, 10.66, 9.58]]}}, "density": {"method": "The volume that VASP's r²SCAN+rVV10 gave after the learned potential's quench.", "known_error": "It was 4% from the measured density (root mean square) in 45 oxide glasses and dense films.", "g_per_cm3": 6.18}, "thermal_conductivity": {"method": "Calculated by the harmonic theory of Allen and Feldman, in r²SCAN+rVV10 without spin, by our plane-wave PAW DFT code. That relaxed the cell's atoms again at its volume, to 0.003 eV/Å, and found its force constants by perturbation theory, at 500 eV and Γ. They were interpolated to 4×4×4 wavevectors, with the long-ranged forces of the Born charges. A mode's diffusivity sums its couplings to the others by the heat flux, and we gave that sum's delta function a Gaussian's standard deviation of 0.98 meV, which is four spacings of the lower half of the modes. The modes have Bose–Einstein statistics, and the structure is frozen at every temperature. Anharmonicity, the long free paths of sound waves, any electrons' heat and a film's interfaces are left out.", "known_error": "It usually reads low, and it failed its check on films. For about 55 bulk oxide glasses at room temperature, it gave a median 0.8 of the measured value, and 0.65 to 1.1 for eight in ten. About a quarter of those were measured as diffusivities, which we multiplied by our own heat capacities. For 19 oxide and nitride films the median was 0.8 too, but that range was 0.5 to 1.6, and it predicted the changes between one laboratory's films no better than assuming none. In–Zn and In–Ga–Zn oxides read 0.45 to 0.75, and no oxide of Hf or Zr could be checked. Other temperatures are nearly unchecked, and the cold values can be much lower still, as Si₃N₄'s was at 100 K.", "at_300_k_w_per_m_k": 0.852, "along_x_y_and_z_at_300_k_w_per_m_k": [0.856, 0.847, 0.854], "by_temperature_w_per_m_k": {"100 K": 0.475, "150 K": 0.627, "200 K": 0.732, "250 K": 0.803, "300 K": 0.852, "400 K": 0.912, "500 K": 0.944, "600 K": 0.963}}, "dielectric_response": {"method": "Perturbation theory in r²SCAN+rVV10 by our DFT code, on a shifted 2×2×2 mesh, with the ions' part from the harmonic modes at Γ. One soft mode can dominate that part in a cell.", "known_error": "These weren't themselves checked against measurements. In 356 oxide cells both constants were a median 2% above those of a method in VASP, whose static constant erred by about 25% against measured oxides. That one was 1.6 to 1.8 times too high for five of nine films with much La or Zr, and only 0.4 to 0.6 of the four highest measured constants, those of Nb₂O₅, SrTa₂O₆, LaLuO₃ and a bismuth borate.", "electronic_dielectric_constant": 4.32, "static_dielectric_constant": 17.0, "mean_born_charges_e": {"Ga": 3.01, "O": -2.07, "Sn": 3.98, "Zn": 2.21}}, "run_times": ["r²SCAN+rVV10 relaxation, perturbation theory with a field and Allen–Feldman sums in our DFT code (102 atoms): 724 s on 16 vCPUs (AMD EPYC)."]}